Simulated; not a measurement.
{"formula": "OsCl4", "space_group": "Cmmm", "property": "magnetocrystalline anisotropy and orbital moments", "method": {"name": "r²SCAN with spin–orbit coupling, in the projected form, by second variation, and then self-consistently", "program": "dft", "known_error": "Our tests hardly cover such a crystal, and so don't give its error. r²SCAN has no unique form for spins that can tilt. On 60 random magnets with small cells, in the DFT code but with older PAW data and coarser k-meshes, the spin–orbit part in its multicollinear form, which we trust less, differed from the projected form's by a median of 21%, and had the other sign for 6."}, "notes": ["These values belong to the calculated collinear order, which may well not be the real one, and another order would have others.", "With 4d and 5d ions we have set three insulators against measurements, whose sizes are uncertain by a factor of two or three. For SrRu₂O₆ and NaOsO₃ r²SCAN gave the measured easy axis, but a smaller size, by up to about five times, or fifteen with canting left out. For (NH₄)₂ReF₆, with rubidium standing in for its ammonium, it gave about twice the size that a powder's susceptibility suggests, and the other sign.", "The anisotropy is for 0 K, and includes the dipolar energy. We haven't tested the orbital moments against measurements.", "An element's sites are numbered as they come in the structure.", "The remaining notes are on the crystal's structure and ground state.", "Without a U, the gap in r²SCAN+rVV10 of a compound with moments on an open d shell can be several times too narrow.", "The magnetic orders were compared without spin–orbit coupling, which is strong on Os, and can change which is lowest.", "r²SCAN+rVV10 can choose the wrong magnetic order, or give one to a crystal that really has none."], "caution": "The crystal's structure or ground state is in some doubt; see the notes after the results.", "structure": {"cell": {"a": 7.949, "b": 8.169, "c": 3.585}, "sites": [["Os", "2a", 0, 0, 0], ["Cl", "4g", 0.2846, 0, 0], ["Cl", "4j", 0, 0.1911, 0.5]], "relaxed_in": "r²SCAN+rVV10", "starting_structure": "a calculated one from the Materials Project"}, "values": {"anisotropy_constant_MJ_per_m3": 1.07, "anisotropy_energy_meV_per_magnetic_atom": 0.78, "hard_axis": "a", "direction_is_clear_of_the_known_error": null, "orbital_moments_μB": {"spins along c": {"Os": 0.131, "Cl1": 0.028, "Cl2": 0.019}, "spins along b": {"Os": 0.084, "Cl1": 0.03, "Cl2": 0.018}}}, "ground_state": {"method": "r²SCAN+rVV10", "program": "dft", "energy_above_hull_meV_per_atom": 0, "magnetic_order": "antiferromagnetic"}, "notes_on_the_results": {"notes": ["In the calculated order, spins are parallel out to 3.58 Å, and opposed in all of the Os–Os pairs at 5.70 Å and in all at 6.73 Å. The real crystal's pattern can be another.", "These values may be far off, even in sign, since it is an insulator whose Os has 3 of one spin's d orbitals, and 1 of the other's, over 80% full. If its 4d or 5d ion has four d electrons, as its orbitals' occupations suggest, spin–orbit coupling may really cancel the moment.", "Spin–orbit coupling is added to the collinear state by second variation, and then self-consistently. In r²SCAN the spin moments within atomic spheres are Os ±1.05, Cl1 ±0.18 μB. Without spin–orbit coupling, and on a rough k-mesh, the gap is about 1.0 eV. With the coupling, the narrowest in the self-consistent runs is 0.70 eV.", "The easiest direction comes out as c. Spins along b cost 0.78 meV per magnetic atom more, and along a, the hardest, 51.97. The barrier between the first two is K = 1.07 MJ/m³, to within about 0.03 from the k-points and their smearing.", "In meV per magnetic atom, the energy along b less that along c is made of +0.72 from spin–orbit coupling in second variation, +0.04 from making it self-consistent and +0.01 from the dipolar fields between the atoms (without a sample's shape). Half the change in each element's spin–orbit energy is Os +0.90, Cl +0.01. That splits what two elements cause together equally between them, and would add up to the first part if second order were exact.", "Orbital moments are means over a site's atoms, projected on orthogonalised (Löwdin) atomic orbitals, in second variation, and positive where parallel to the atom's spin.", "The dipolar part is summed over the spin density of the run without spin–orbit coupling. It leaves out each atom's field on itself, taking an atom to be all the points that lie nearest to it.", "In its projected form, r²SCAN sees the spin density only along the direction that is being tested, so a tilt of the spins away from that direction has no exchange field.", "The finest k-mesh has 576 points, with a smearing of 0.05 eV. The directions are compared by their free energies at that smearing. The PAW data and the cutoff, of 594 eV, are the defaults of the DFT code.", "The remaining notes are on the crystal's structure and ground state.", "Learned potentials relaxed some other structures of this formula and put them higher, and DFT didn't calculate them, so one may still be lower.", "By the formula's charges, its Os has four 5d electrons, and in an octahedron spin–orbit coupling usually leaves such an ion with no moment (J = 0). So the real crystal may well have no moments on Os, and no order of them. In our tests K₂OsBr₆ and Ba₂YIrO₆ kept their moments even with the coupling, though both are really non-magnetic (Warzanowski et al., doi:10.1103/PhysRevB.108.125120, 2023; and Hammerath et al., arXiv:1707.06027, 2017)."]}, "run_times": {"this_property": ["r²SCAN single point (10 atoms, 72 k-points, spin-polarised): 12 s on 16 vCPUs (Intel Xeon).", "NumPy and SciPy, dipolar sum over the spin density: 4 s on 16 vCPUs (Intel Xeon).", "r²SCAN single point with force-theorem magnetic anisotropy, continued from the converged state (10 atoms, 72 k-points, 576-point k-mesh for the non-self-consistent bands, spin-polarised): 90 s on 16 vCPUs (Intel Xeon).", "r²SCAN+SOC single point, 3 runs (10 atoms, 576 k-points, non-collinear): 92 s to 1.9 min each on 16 vCPUs (Intel Xeon), summing to 5.0 min.", "Together these used 1.8 vCPU-hours."]}}